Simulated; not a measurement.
{"formula": "CrP4", "space_group": "C2/c", "property": "relaxed structure and ground state", "method": {"name": "r²SCAN+rVV10", "program": "dft", "in_general": "The crystal is relaxed with density functional theory in a plane-wave PAW code, using r²SCAN+rVV10, with spin. That is r²SCAN, a meta-GGA functional, with the nonlocal rVV10 term for dispersion forces. DFT starts from a learned potential's guess (PET-MAD or PET-OMat) where that lies near the starting structure, and from the starting structure too where the guess goes far. A few collinear magnetic orders are tried wherever a moment survives, and the relaxation keeps the starting symmetry unless such an order lowers it. All this is at 0 K, for perfectly ordered crystals, without zero-point energy, spin–orbit coupling or a Hubbard U.", "caveats": ["r²SCAN puts the magnetic metals Cr, Fe and Co too low in energy beside many of their compounds, so one that has been made can seem unstable, most of all where that element is among its competing phases. In our tests, the formation energies of CoSb, Co₂P, Zr₂Co, HfCo₂, FeGe, FeSi and Cr₃Si lay about 0.1 to 0.2 eV per atom above measured ones, but those of Pt's alloys with Cr or Fe (CrPt₃, FePt, FePt₃ and Fe₃Pt) lay about as far below."]}, "notes": ["r²SCAN puts the magnetic metals Cr, Fe and Co too low in energy beside many of their compounds, so one that has been made can seem unstable, most of all where that element is among its competing phases. In our tests, the formation energies of CoSb, Co₂P, Zr₂Co, HfCo₂, FeGe, FeSi and Cr₃Si lay about 0.1 to 0.2 eV per atom above measured ones, but those of Pt's alloys with Cr or Fe (CrPt₃, FePt, FePt₃ and Fe₃Pt) lay about as far below."], "structure": {"cell": {"a": 5.179, "b": 10.811, "c": 5.88, "beta": 111.05}, "sites": [["Cr", "4e", 0, 0.0686, 0.25], ["P", "8f", 0.2269, 0.2742, 0.8109], ["P", "8f", 0.2271, 0.4155, 0.3196]], "relaxed_in": "r²SCAN+rVV10", "starting_structure": "a calculated one from the Materials Project", "before_relaxation": {"space_group": "C2/c", "cell": {"a": 5.174, "b": 10.696, "c": 5.725, "beta": 110.62}, "sites": [["Cr", "4e", 0, 0.061, 0.25], ["P", "8f", 0.2263, 0.2801, 0.8097], ["P", "8f", 0.2274, 0.4114, 0.3226]]}}, "values": {"volume_Å3_per_atom": 15.36, "density_g_per_cm3": 3.8, "formation_energy_eV_per_atom": -0.332, "cohesive_energy_eV_per_atom": 3.92, "band_gap_eV": 0.11, "least_direct_gap_eV": 0.36, "magnetic_order": "antiferromagnetic", "net_spin_moment_μB_per_formula_unit": 0.0, "largest_atomic_spin_moment_μB": 1.42}, "notes_on_the_results": {"notes": ["Relaxed CrP₄: space group C2/c, 10 atoms in the primitive cell, 15.36 Å³ per atom, 3.80 g/cm³", "Neighbours: Cr has 6 P (2 at 2.31, 2 at 2.32 and 2 at 2.42 Å) [CrP₆ octahedron, angles 86 to 94°]. P1 has 3 P (1 at 2.20, 1 at 2.21 and 1 at 2.23 Å) and 1 Cr at 2.32 Å. P2 has 2 P at 2.20 and 2.23 Å and 2 Cr at 2.31 and 2.42 Å. The shortest Cr–Cr distance is 3.29 Å.", "Formation energy: −0.332 eV per atom, from antiferromagnetic bcc Cr (space group Im-3m) and black P (space group Cmce; measured enthalpies usually start from red P or else from white P, which lies higher).", "Magnetism: antiferromagnetic, with no net moment. Spins are opposed in all of the Cr–Cr pairs at 3.29 Å. The spins form alternating (1 0 −1) layers, 2.3 Å apart. The moments within atomic spheres, whose radii are about 0.4 of each atom's shortest bond and so grow with it, are Cr ±1.42 μB.", "This is the lowest state found from 22 collinear starts. On one structure close to the final one, rougher runs with fewer k-points give the states these energies in meV per Cr, by the share of Cr–Cr pairs that are opposed: this order (all at 3.29 Å and none at 5.03 Å), −135; all at 3.29 Å and all at 5.03 Å, −132; all at 3.29 Å and half at 5.03 Å, −130; parallel (1.8 μB on Cr), 0. With each relaxed and with the full k-points, this state lies 22 meV per Cr below parallel spins. The list leaves out further states, from +46 up.", "Band gap (r²SCAN+rVV10): 0.11 eV, indirect. The least direct gap is 0.36 eV. That is in the zone of the magnetic cell, which is twice as large as the crystal's primitive cell and folds its bands."]}, "run_times": {"this_calculation": ["r²SCAN+rVV10 single point, 4 runs (10 atoms): from 8 s (240 k-points, light settings) to 11 s (80 k-points, spin-polarised) on 4 vCPUs (AMD EPYC), summing to 37 s.", "r²SCAN+rVV10 single point, 31 runs: from 4 s (10 atoms, 294 k-points, light settings) to 48 s (20 atoms, 360 k-points, spin-polarised) on 16 vCPUs, summing to 6.8 min.", "r²SCAN+rVV10 relaxation, 7 runs: from 6 s (10 atoms, 120 k-points, 6 steps) to 30 s (10 atoms, 294 k-points, spin-polarised, 7 steps) on 16 vCPUs, summing to 2.2 min.", "r²SCAN+rVV10 single point with band energies, 3 runs (20 atoms, 126 k-points, spin-polarised): from 14 s (bands at 17 k-points) to 28 s (bands at 127 k-points) on 16 vCPUs, summing to 57 s.", "Together these used 2.7 vCPU-hours."]}}